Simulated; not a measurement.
{"material": "amorphous Sc₀.₉Ga₀.₁O₁.₅ on 4H-SiC", "family": "amorphous insulators on GaN and silicon carbide", "design": {"channel": "4H-SiC", "host": "Sc", "guest": "Ga", "share": 0.1, "nitrogen": 0}, "what": "one cell of amorphous Sc₀.₉Ga₀.₁O₁.₅", "formula": "Ga4Sc38O63", "method": "Quenched from the melt with the learned potential PET-MAD, which also gave the vibrations, and relaxed with its cell in r²SCAN (our DFT code). The gap with vibrations is from one snapshot, so its difference from the gap at rest is noisy. A gap is at Γ. It passes over one filled level for every 20 anions, and up to as many empty ones that are spread over fewer than ten atoms. Our DFT code is version 0.2.0, and VASP is version 6.6.1, in our patched build r10. PET-MAD gives forces in two ways, as the gradient of its energy and by a quicker direct prediction, which needn't agree with it. This cell was quenched with the gradient, and the glasses in the method's own check against measurements with the direct forces. The optical permittivity is from r²SCAN in VASP.", "check_against_measurements": {"summary": "Barriers for holes were compared with 18 photoemission values from three groups, mostly of simple oxides on GaN. A change of insulator within one group's values was 0.63 eV off, against 1.03 eV for predicting no change, but among the metal oxides alone it was hardly better than predicting no change. Barriers for electrons failed the same check (1.6 eV off, no better than no change), and oxynitrides, the interface's own dipole and the other properties are unchecked.", "properties": {"barrier for holes": {"bar": "missed, with an error in a change of 0.63 eV, where 0.5 was allowed and predicting no change gives 1.03", "least_change_taken_as_resolved": "0.65 eV"}}, "failed": {"barrier for electrons": "an error in a change of 1.63 eV, against a bar of 0.50 and 1.60 for predicting no change"}}, "known_limit": "Against 12 measured cases on GaN and SiC, ten of this method's conduction edges were within about 0.8 eV, as often high as low. MgO's was about 3 eV too low, and that of an oxide of Al and Ti 1.5 eV too high. So a change in the barrier for electrons between insulators was no better than predicting none.", "caveats": ["By our own rule, a cell is partly crystallised if its cations' strongest Bragg peak is over half a perfect crystal's. Glassy ones have 0.15 to 0.4 of it, and some lie between.", "The hybrid's gaps of these glasses can miss those of real films by about 2 eV either way. Silica's is 9.9 eV against a measured 8.9 (Afanas'ev and Stesmans, 2000), and MgO's barriers on GaN are 2.3 eV for holes and 0.1 for electrons, against a measured 1.2 and 2.8 (Supardan and colleagues, 2019)."], "quench_ps": 13.8, "partly_crystallised": false, "density_g_cm3": 3.925, "optical_permittivity_zz": 4.218, "gap_ev": {"r2scan": 4.339, "hse06": 5.443, "dielectric_dependent_pbe0": 6.069, "dielectric_dependent_pbe0_with_vibrations": 5.664}, "cations": {"Ga": {"anions_around": 4.25, "median_bond_angstrom": 1.874}, "Sc": {"anions_around": 5.974, "median_bond_angstrom": 2.116}}, "largest_force_left_ev_angstrom": 0.044, "structure_from_learned_potential": {"lattice_angstrom": [[10.828, 0.0, 0.0], [0.0, 10.828, 0.0], [0.0, 0.0, 10.828]], "sites_fractional": [["Sc", 0.0749, 0.7145, 0.7278], ["O", 0.1769, 0.6624, 0.135], ["O", 0.9364, 0.623, 0.0291], ["Sc", 0.4169, 0.7738, 0.3804], ["Sc", 0.8899, 0.2295, 0.061], ["O", 0.6707, 0.2145, 0.797], ["O", 0.7558, 0.7515, 0.8651], ["Sc", 0.5015, 0.0132, 0.5403], ["O", 0.7186, 0.3289, 0.3458], ["O", 0.9991, 0.8409, 0.8482], ["O", 0.2656, 0.3186, 0.6309], ["O", 0.4871, 0.3849, 0.1006], ["O", 0.7914, 0.8193, 0.3002], ["O", 0.2492, 0.6374, 0.3834], ["Sc", 0.0696, 0.0115, 0.7849], ["Ga", 0.6594, 0.2534, 0.6294], ["Sc", 0.5614, 0.5783, 0.1151], ["O", 0.7627, 0.7776, 0.5664], ["Sc", 0.3607, 0.2624, 0.7771], ["Sc", 0.3303, 0.4878, 0.2805], ["O", 0.186, 0.0398, 0.9133], ["Sc", 0.8187, 0.1833, 0.4149], ["Sc", 0.3343, 0.2759, 0.0514], ["Sc", 0.8684, 0.1978, 0.7819], ["O", 0.5178, 0.096, 0.1939], ["O", 0.2246, 0.3878, 0.408], ["O", 0.7658, 0.0814, 0.2578], ["Sc", 0.6, 0.2549, 0.2167], ["O", 0.4275, 0.6618, 0.0036], ["O", 0.8694, 0.0113, 0.7322], ["O", 0.427, 0.9006, 0.8868], ["O", 0.6612, 0.5191, 0.9696], ["Sc", 0.8312, 0.9225, 0.9105], ["Sc", 0.8143, 0.5796, 0.8808], ["O", 0.2276, 0.289, 0.9012], ["Sc", 0.8131, 0.703, 0.1569], ["O", 0.0317, 0.6649, 0.548], ["O", 0.05, 0.1907, 0.7142], ["O", 0.0554, 0.4248, 0.6192], ["Sc", 0.1781, 0.5424, 0.5357], ["Ga", 0.5905, 0.7685, 0.6176], ["O", 0.4429, 0.4341, 0.8208], ["Ga", 0.1224, 0.7092, 0.2905], ["Sc", 0.3203, 0.5821, 0.8678], ["Sc", 0.3284, 0.822, 0.0387], ["Sc", 0.599, 0.3448, 0.9414], ["O", 0.7186, 0.5472, 0.2301], ["Sc", 0.1283, 0.9575, 0.4703], ["O", 0.6417, 0.7555, 0.1047], ["O", 0.5399, 0.3616, 0.581], ["Sc", 0.0874, 0.379, 0.8099], ["Sc", 0.3833, 0.292, 0.485], ["Sc", 0.876, 0.4834, 0.6208], ["Sc", 0.5505, 0.5206, 0.6908], ["O", 0.2766, 0.8997, 0.3826], ["O", 0.2542, 0.1485, 0.1642], ["O", 0.4704, 0.3777, 0.343], ["O", 0.223, 0.7547, 0.8824], ["O", 0.4173, 0.1289, 0.4247], ["O", 0.6152, 0.9327, 0.6868], ["O", 0.4623, 0.2006, 0.9318], ["O", 0.9176, 0.0211, 0.4597], ["O", 0.9749, 0.3671, 0.1625], ["O", 0.4776, 0.6107, 0.2841], ["O", 0.8056, 0.5401, 0.4603], ["O", 0.5031, 0.6949, 0.7613], ["O", 0.9607, 0.5752, 0.7681], ["O", 0.1593, 0.1339, 0.4198], ["Sc", 0.5848, 0.783, 0.9225], ["O", 0.6737, 0.114, 0.5267], ["O", 0.5514, 0.6209, 0.5265], ["Sc", 0.7815, 0.9604, 0.5865], ["Sc", 0.6112, 0.5042, 0.391], ["O", 0.1671, 0.8943, 0.1153], ["O", 0.9274, 0.3407, 0.8968], ["Sc", 0.3593, 0.0332, 0.2757], ["O", 0.8272, 0.29, 0.6077], ["O", 0.906, 0.8661, 0.0865], ["O", 0.4385, 0.1151, 0.689], ["O", 0.7241, 0.4961, 0.7286], ["O", 0.0348, 0.8392, 0.3543], ["O", 0.972, 0.6099, 0.2826], ["O", 0.9194, 0.0952, 0.9379], ["Sc", 0.079, 0.5061, 0.0853], ["Sc", 0.8695, 0.4458, 0.3035], ["O", 0.2507, 0.6295, 0.6847], ["O", 0.9722, 0.3001, 0.3952], ["Sc", 0.0589, 0.7768, 0.0121], ["O", 0.6566, 0.9616, 0.9586], ["Sc", 0.5437, 0.0535, 0.8417], ["O", 0.1622, 0.902, 0.6555], ["Sc", 0.8835, 0.7152, 0.4367], ["Sc", 0.6167, 0.9323, 0.214], ["Sc", 0.9094, 0.9622, 0.2594], ["Ga", 0.1362, 0.0548, 0.0711], ["O", 0.0125, 0.1182, 0.1738], ["O", 0.4251, 0.8357, 0.5718], ["O", 0.7115, 0.2679, 0.068], ["O", 0.4254, 0.8697, 0.1895], ["Sc", 0.3348, 0.8267, 0.7347], ["O", 0.2217, 0.3947, 0.1595], ["O", 0.1594, 0.5135, 0.9195], ["Sc", 0.1154, 0.2615, 0.2699], ["Sc", 0.0977, 0.26, 0.5465], ["O", 0.5555, 0.9045, 0.3866]]}, "structure_after_r2scan": {"lattice_angstrom": [[10.807, -0.007, -0.207], [-0.007, 10.549, -0.23], [-0.207, -0.23, 11.124]], "sites_fractional": [["Sc", 0.0916, 0.7128, 0.7361], ["O", 0.1616, 0.626, 0.1506], ["O", 0.9249, 0.6005, 0.0395], ["Sc", 0.4138, 0.7584, 0.4015], ["Sc", 0.8555, 0.188, 0.1099], ["O", 0.6779, 0.2224, 0.8026], ["O", 0.7793, 0.745, 0.8758], ["Sc", 0.5069, 0.0158, 0.5408], ["O", 0.7042, 0.3289, 0.346], ["O", 0.0292, 0.8468, 0.8658], ["O", 0.2489, 0.3042, 0.615], ["O", 0.4657, 0.3942, 0.0934], ["O", 0.7921, 0.819, 0.3037], ["O", 0.2498, 0.6332, 0.3886], ["Sc", 0.0802, 0.027, 0.7984], ["Ga", 0.6662, 0.2647, 0.6402], ["Sc", 0.5516, 0.5873, 0.1119], ["O", 0.7659, 0.7866, 0.5679], ["Sc", 0.3687, 0.2723, 0.7508], ["Sc", 0.314, 0.4867, 0.2577], ["O", 0.1946, 0.0957, 0.9372], ["Sc", 0.8028, 0.1788, 0.4144], ["Sc", 0.3084, 0.2577, 0.0214], ["Sc", 0.8783, 0.2164, 0.8126], ["O", 0.5338, 0.0986, 0.2176], ["O", 0.2132, 0.3895, 0.3823], ["O", 0.7845, 0.0791, 0.249], ["Sc", 0.5741, 0.2742, 0.213], ["O", 0.4293, 0.6655, 0.9925], ["O", 0.8875, 0.0163, 0.7528], ["O", 0.4522, 0.9145, 0.8912], ["O", 0.6612, 0.528, 0.97], ["Sc", 0.854, 0.9182, 0.9192], ["Sc", 0.821, 0.5596, 0.8806], ["O", 0.2446, 0.3566, 0.8769], ["Sc", 0.8134, 0.693, 0.1594], ["O", 0.0428, 0.6815, 0.5513], ["O", 0.0488, 0.2064, 0.7327], ["O", 0.0374, 0.4188, 0.5901], ["Sc", 0.1648, 0.5325, 0.5242], ["Ga", 0.6011, 0.7725, 0.6228], ["O", 0.4552, 0.443, 0.814], ["Ga", 0.1153, 0.692, 0.2955], ["Sc", 0.3155, 0.5733, 0.8652], ["Sc", 0.3482, 0.8354, 0.0153], ["Sc", 0.5864, 0.3525, 0.9444], ["O", 0.7078, 0.5423, 0.2263], ["Sc", 0.1441, 0.9558, 0.4738], ["O", 0.647, 0.7598, 0.1047], ["O", 0.5113, 0.3322, 0.6024], ["Sc", 0.094, 0.4171, 0.7764], ["Sc", 0.3599, 0.2918, 0.4707], ["Sc", 0.8641, 0.4833, 0.6124], ["Sc", 0.5464, 0.5201, 0.6835], ["O", 0.2841, 0.8942, 0.3801], ["O", 0.2646, 0.1404, 0.1747], ["O", 0.4581, 0.3826, 0.3405], ["O", 0.2628, 0.7652, 0.836], ["O", 0.4128, 0.1246, 0.4331], ["O", 0.6265, 0.9446, 0.6904], ["O", 0.4543, 0.2062, 0.9159], ["O", 0.922, 0.0333, 0.4786], ["O", 0.9563, 0.3476, 0.1639], ["O", 0.4691, 0.6156, 0.2756], ["O", 0.7962, 0.545, 0.4576], ["O", 0.5426, 0.6961, 0.7581], ["O", 0.9543, 0.5797, 0.7517], ["O", 0.1551, 0.1351, 0.4243], ["Sc", 0.6063, 0.7811, 0.9216], ["O", 0.6733, 0.1156, 0.5342], ["O", 0.5433, 0.6208, 0.5203], ["Sc", 0.7939, 0.9738, 0.6042], ["Sc", 0.6043, 0.5138, 0.3785], ["O", 0.1818, 0.8766, 0.0878], ["O", 0.9481, 0.3812, 0.8932], ["Sc", 0.3725, 0.0238, 0.2767], ["O", 0.8341, 0.2836, 0.6102], ["O", 0.9192, 0.8506, 0.0965], ["O", 0.4162, 0.0801, 0.7011], ["O", 0.7179, 0.4737, 0.7218], ["O", 0.0423, 0.8374, 0.3571], ["O", 0.9584, 0.6067, 0.2978], ["O", 0.919, 0.1122, 0.9588], ["Sc", 0.0568, 0.4619, 0.0515], ["Sc", 0.8597, 0.4393, 0.3017], ["O", 0.2214, 0.5632, 0.6945], ["O", 0.9557, 0.2882, 0.3878], ["Sc", 0.0645, 0.7398, 0.0179], ["O", 0.6807, 0.966, 0.9536], ["Sc", 0.5636, 0.0595, 0.8436], ["O", 0.1681, 0.933, 0.6615], ["Sc", 0.8855, 0.7203, 0.4425], ["Sc", 0.6199, 0.923, 0.2253], ["Sc", 0.9226, 0.9494, 0.2629], ["Ga", 0.1436, 0.0435, 0.0829], ["O", 0.0216, 0.0943, 0.1851], ["O", 0.4302, 0.8353, 0.5798], ["O", 0.6926, 0.2695, 0.0727], ["O", 0.4373, 0.8802, 0.1681], ["Sc", 0.3486, 0.8916, 0.7326], ["O", 0.2032, 0.3719, 0.1378], ["O", 0.1338, 0.5753, 0.9169], ["Sc", 0.1106, 0.2555, 0.2725], ["Sc", 0.057, 0.2345, 0.5492], ["O", 0.5459, 0.8995, 0.3876]]}, "run_times": ["r²SCAN and HSE06 on the channel's crystal in our DFT code (8 atoms): 8 s on 16 vCPUs (Intel Xeon).", "melt and quench of the insulator on the channel with PET-MAD, 10 runs (280 atoms): 1,095 to 1,668 s each on 16 vCPUs (AMD EPYC).", "r²SCAN relaxation of the stack in our DFT code, 10 runs (376 atoms): 184 to 478 s each on 16 vCPUs (Intel Xeon).", "melt, quench and vibrations of the glass with PET-MAD, on its energy's gradient, 6 runs (105 atoms): 3,004 to 3,501 s each on 4 vCPUs (AMD EPYC).", "r²SCAN relaxation of the glass in our DFT code, 6 runs (105 atoms): 110 to 344 s each on 16 vCPUs (AMD EPYC, Intel Xeon).", "levels of the glass in our DFT code, once with HSE06 and twice with dielectric-dependent PBE0, 6 runs (105 atoms): 232 to 474 s each on 16 vCPUs (AMD EPYC, Intel Xeon)."]}